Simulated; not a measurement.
{"formula": "Sn2TeS3", "space_group": "C2/m", "property": "point defect", "of": {"defect": "N on S's site", "site": ["S", "4i", 0.0287, 0, 0.8306]}, "method": {"name": "r²SCAN+rVV10 supercell at one k-point, searched from several starting structures in PBEsol, corrected for its size, and set against HSE06's band edges", "program": "VASP 6.6.1, with our DFT code for the band edges and the permittivity, and pydefect 0.10.1 for the correction", "known_error": "Twenty-four acceptors' levels were 0.26 eV from measured ones on average, and mostly too deep; formation energies were 0.5 eV off for Schottky and Frenkel pairs, nearly all in halides, and a like calculation of neutral oxygen vacancies was 0.8 eV off."}, "notes": ["Charges from +1 to −1 were calculated, in a supercell of 48 atoms whose images lie 11.8 Å apart. There, at one mean-value k-point, away from Γ, VASP relaxed 13 defect structures with PBEsol, and then, with r²SCAN+rVV10, the best at each charge that the defect held. A relaxation stops, often at its first step in the second functional, once it is predicted to gain under 4 meV more in the first or 8 meV in the second, and that gain is counted. One that runs out of steps may have up to 50 meV left. The size correction (after Kumagai and Oba) uses a static permittivity of 8 to 20 by axis. Of three sites it is on the one that is lowest at a charge of −1, by 0.26 and 0.26 eV in PBEsol. Its other charges were started only there, and on another site its levels may differ.", "N₂ is taken as no richer than at 1000 K and 1 bar, and all else is at 0 K.", "The remaining notes are on the crystal's structure and ground state.", "Without spin–orbit coupling, a narrow gap in r²SCAN+rVV10 of a compound of Sb, Te, Hg or Tl can be too wide as well as too narrow."], "caution": "Some of these results are doubtful; see the notes after them.", "values": {"host_band_gap_eV": 1.06, "stable_charges": [1, -1], "transition_levels": [{"charges": "+1/-1", "above_valence_band_eV": 0.68, "below_conduction_band_eV": 0.38}], "formation_energy_with_fermi_level_at_valence_band_top_eV": {"+1": 2.18, "-1": 3.53}, "formation_energy_with_fermi_level_in_mid_gap_eV": 2.71, "growth_for_these_energies": {"favours_the_defect": "most", "chemical_potentials_from_elements_at_0_K_eV": {"N": -1.03, "S": -0.49}, "in_equilibrium_with": ["the phases into which the crystal would decompose, in its place", "N₂ gas at 1000 K and 1 bar", "elemental Te", "solid SnS₂ from the Materials Project", "solid Sn₃Te₄ from Alexandria"]}}, "structure": {"cell": {"a": 12.514, "b": 7.539, "c": 9.026, "beta": 133.59}, "sites": [["Sn", "4g", 0, 0.2456, 0], ["Sn", "4i", 0.2509, 0, 0.4963], ["Te", "4i", 0.4339, 0, 0.1658], ["S", "4i", 0.0287, 0, 0.8306], ["S", "8j", 0.2196, 0.2469, 0.6673]], "relaxed_in": "r²SCAN+rVV10", "starting_structure": "a calculated one from the Open Quantum Materials Database"}, "ground_state": {"method": "r²SCAN+rVV10", "program": "our DFT code", "energy_above_hull_meV_per_atom": 40, "magnetic_order": "none"}, "notes_on_the_results": {"notes": ["Aligned by the mean electrostatic potential, HSE06's valence-band top lies 0.23 eV below r²SCAN+rVV10's, and its conduction-band bottom 0.15 eV above r²SCAN+rVV10's, whose gap is 0.67 eV with the supercell's settings. These values leave out spin–orbit coupling, which hardly changes the ground state's gap. Unless it is said below, a deep level stays put while those edges move, so its depth changes by that edge's shift.", "The level (+1/−1) takes more than one electron at once (negative U), and there the charge 0 lies 0.35 eV higher by a hydrogen-like estimate.", "At a charge of −1, it has 3 Sn at 2.10 Å, where S had 3 Sn at 2.58 Å, and lies 0.9 Å off the site. At a charge of +1, it has 1 S at 1.65 Å and 2 Sn at 2.14 to 2.17 Å, where S had 3 Sn at 2.58 Å (of which 1 Sn is now 3.78 Å away), and lies 2.6 Å off the site.", "These energies put the crystal 40 meV per atom above its competing phases of other formulas, so it is taken as level with them, which narrows the chemical potentials' range or fixes them.", "At a charge of +1 it has moved so far that it is really an interstitial beside a vacancy. Only the nearest neighbours are listed, so longer bonds may be left out.", "The remaining notes are on the crystal's structure and ground state.", "The crystal's relaxation moved far from the starting structure.", "The crystal's relaxation began in space group P-1 with 12 atoms in the primitive cell, and ended within 0.03 Å of the higher symmetry of space group C2/m."]}, "run_times": {"this_property": ["Our DFT code, r²SCAN single point (12 atoms, 36 k-points): 10 s on 4 vCPUs (AMD EPYC).", "Our DFT code, r²SCAN single point (12 atoms, 5×5×5 k-mesh): 8 s on 16 vCPUs (AMD EPYC).", "Our DFT code, r²SCAN single point with band energies, 2 runs (12 atoms, 80 k-points): 12 s (bands at 53 k-points) and 18 s (bands at 247 k-points) on 16 vCPUs (AMD EPYC).", "Our DFT code, r²SCAN single point with band energies (12 atoms, 4×4×4 k-mesh, bands at 4 k-points): 14 s on 4 vCPUs (AMD EPYC).", "Our DFT code, HSE06 single point with band energies (12 atoms, 4×4×4 k-mesh, bands at 4 k-points): 2.6 min on 32 vCPUs (Intel Xeon).", "Our DFT code, r²SCAN DFPT Γ-point phonons, permittivity and Born charges with their ground state (12 atoms, 80 k-points, further k-points of its own for the field's response): 73 s on 16 vCPUs (AMD EPYC).", "pydefect, finite-size charge corrections, 12 runs: 2 to 3 s each on 4 vCPUs (Intel Xeon), summing to 25 s.", "Its runs, timed or not, include those on the perfect crystal, and any on an element, but not those behind its hull of competing phases."]}}